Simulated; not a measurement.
{"formula": "Sr8BiSb3I4", "space_group": "R-3m", "property": "relaxed structure and formation energy", "method": {"name": "r²SCAN+rVV10", "program": "our DFT code"}, "notes": ["A learned potential took the relaxation's first steps, and DFT finished it. No distortion of lower symmetry was looked for, except any that an order of spins or orbitals brings, so the crystal may be unstable against one.", "The values with spin–orbit coupling rest on a further run, with no atom moved. All the others leave it out. In our tests on six compounds, our DFT code and VASP differed by 0.01 eV per atom on average in the coupling's effect on the formation energy.", "The hull is built from a list of measured and predicted phases of these elements, in the same method. Most of those were relaxed by a learned potential and then loosely by DFT, which in a few left the potential's cell as it was.", "Without spin–orbit coupling, which lowers free atoms of Tl, Pb, Bi and Po, the cohesive energy is too high.", "A label such as Sr1 counts that element's sites, in the structure's order.", "Our list of phases has no other structure of this formula, so none was compared.", "Without spin–orbit coupling, the gap in r²SCAN+rVV10 of a compound of Pb, Bi or Po can be far wider than the real one, as it is in PbTe and Bi₂Te₃.", "With spin–orbit coupling a gap in r²SCAN+rVV10 is usually too narrow, so it needn't be nearer the real one than the gap without."], "caution": "Some of these results are doubtful; see the notes after them.", "structure": {"cell": {"a": 9.688, "c": 23.343}, "sites": [["Sr", "6c", 0, 0, 0.2624], ["Sr", "18h", 0.1655, 0.8345, 0.5954], ["Bi", "3a", 0, 0, 0], ["Sb", "9e", 0.5, 0, 0], ["I", "3b", 0, 0, 0.5], ["I", "9d", 0.5, 0, 0.5]], "relaxed_in": "r²SCAN+rVV10", "before_relaxation": {"source": "a calculated one from the Alexandria database", "space_group": "R-3m", "cell": {"a": 9.776, "c": 23.79}, "sites": [["Sr", "6c", 0, 0, 0.2634], ["Sr", "18h", 0.1651, 0.8349, 0.5962], ["Bi", "3a", 0, 0, 0], ["Sb", "9e", 0.5, 0, 0], ["I", "3b", 0, 0, 0.5], ["I", "9d", 0.5, 0, 0.5]]}}, "values": {"formation_energy_eV_per_atom": -1.55, "energy_above_hull_meV_per_atom": 11, "cohesive_energy_eV_per_atom": 3.57, "band_gap_eV": 1.34, "density_g_per_cm3": 4.68, "volume_Å3_per_atom": 39.53, "magnetic_order": "none", "formation_energy_with_spin_orbit_eV_per_atom": -1.539, "band_gap_with_spin_orbit_eV": 1.01, "dimensions_of_bonding": 3, "is_polar": false, "nearest_neighbours_Å": {"Sr–Sb": 3.25, "Sr–Bi": 3.27, "Sr–I": 3.56}, "neighbours": {"Sr1": "3 Sb at 3.25 Å and 3 I at 3.58 Å", "Sr2": "2 Sb at 3.25 Å, 1 Bi at 3.27 Å and 3 I (1 at 3.56 and 2 at 3.58 Å)", "Bi": "6 Sr at 3.27 Å [octahedron, angles 84 to 96°]", "Sb": "6 Sr at 3.25 Å [octahedron, angles 84 to 96°]", "I1": "6 Sr at 3.56 Å [ISr₆ octahedron, angles 85 to 95°]", "I2": "6 Sr at 3.58 Å [ISr₆ octahedron, angles 85 to 95°]"}, "lowest_mixture_of_other_formulas": [{"formula": "Sr2SbI", "space_group": "C2/c", "share_of_atoms": 0.75, "formation_energy_eV_per_atom": -1.586, "structure_is_from": "OQMD"}, {"formula": "Sr2BiI", "space_group": "C2/c", "share_of_atoms": 0.25, "formation_energy_eV_per_atom": -1.484, "structure_is_from": "Alexandria"}], "energy_above_that_mixture_meV_per_atom": 11}, "notes_on_the_results": {"notes": ["Through its 3 I, each Sr shares edges with 3 Sr, and corners with 9 Sr (Sr–I–Sr 85 to 180°). That count leaves out Bi and Sb.", "The formation energy is relative to fcc Sr (ferromagnetic in r²SCAN+rVV10, unlike the real metal; the moments lower that metal by about 8 meV per Sr atom), rhombohedral Bi, rhombohedral Sb and solid I₂.", "No moments survive from a start with parallel spins.", "Whether the band gap is direct is left open, since the calculated cell is nearly 4 copies of a smaller one, whose bands it folds together."], "on_the_method": {"known_error": "On compounds with a large volume per atom in our tests, it missed measured formation enthalpies by 0.06 eV per atom and volumes by 1.7% on average. Its competing phases and elements may have used any of our builds. Put on one zero, their energies agreed within 0.13 meV per atom in nine of ten, but about one magnetic run in fifty ended in another state."}}, "run_times": {"relaxation_and_ground_state": ["The learned potential PET-MAD, first guess at the structure, which DFT may not use (16 atoms): 15 s on 4 vCPUs (AMD EPYC).", "Our DFT code, r²SCAN+rVV10 single point, 2 runs (16 atoms): 21 s (16 k-points, spin-polarised) and 28 s (2×2×2 k-mesh) on 4 vCPUs (Intel Xeon).", "Our DFT code, r²SCAN+rVV10 relaxation, 2 runs (16 atoms): 14 s (4×4×4 k-mesh, 2 steps) and 16 s (16 k-points, 5 steps) on 16 vCPUs (Intel Xeon).", "Our DFT code, r²SCAN+rVV10 single point with band energies, 2 runs (16 atoms, 16 k-points): 9 s (bands at 12 k-points) and 12 s (bands at 27 k-points) on 16 vCPUs (Intel Xeon).", "Our DFT code, r²SCAN+rVV10 single point with band energies, 2 runs (16 atoms, 16 k-points, bands at 4 k-points): 10 to 18 s each on 4 vCPUs.", "Our DFT code, r²SCAN+rVV10+SOC single point with band energies, 2 runs (16 atoms, 2×2×2 k-mesh): 15 s (bands at 7 k-points) and 17 s (with a search for the band edges over many further k-points) on 16 vCPUs (Intel Xeon).", "Together these used 28 vCPU-minutes."]}}